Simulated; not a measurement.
{"formula": "SrSc2O4", "space_group": "Pnma", "property": "point defect", "of": {"defect": "Dy on Sr's site"}, "method": {"name": "HSE06 supercell at one k-point, with the atoms held where r²SCAN left them after a search in PBEsol, and corrected for its size, with the 4f electrons of Dy held in the core, as many as Dy³⁺ has", "program": "VASP 6.6.1, with our DFT code for the band gap and the permittivities, and pydefect 0.10.1 for the correction", "known_error": "This sort of defect wasn't checked systematically, but donors' levels deeper than 0.1 eV were 0.3 eV from measured ones on average, and anion vacancies' 0.5 eV; any level at which the 4f shell of Dy gains or loses an electron is missing, and so is any charge that needs one."}, "notes": ["Charges from +1 to −1 were calculated, in a supercell of 84 atoms whose images lie 9.6 Å apart. There, at one mean-value k-point, away from Γ, VASP relaxed ten defect structures with PBEsol, and then, with r²SCAN, the best at each charge that the defect held. A relaxation stops, often at its first step in the second functional, once it is predicted to gain under 4 meV more in the first or 8 meV in the second, and that gain is counted. One that runs out of steps may have up to 50 meV left. The size correction (after Kumagai and Oba) uses a static permittivity of 16 to 21 by axis.", "Only the nearest neighbours are listed, so longer bonds may be left out.", "The remaining notes are on the crystal's structure and ground state.", "The gap in r²SCAN is typically 20 to 30% too narrow, by our tests."], "caution": "Some of these results are doubtful; see the notes after them.", "values": {"host_band_gap_eV": 5.15, "stable_charges": [1, 0], "further_charges_may_be_stable": true, "transition_levels": [{"charges": "+1/0", "above_valence_band_eV": 5.12, "below_conduction_band_eV": 0.04, "kind": "shallow donor"}]}, "structure": {"cell": {"a": 9.696, "b": 3.186, "c": 11.295}, "sites": [["Sr", "4c", 0.2447, 0.25, 0.1537], ["Sc", "4c", 0.0697, 0.25, 0.39], ["Sc", "4c", 0.0787, 0.25, 0.8939], ["O", "4c", 0.0745, 0.25, 0.5737], ["O", "4c", 0.2925, 0.25, 0.8403], ["O", "4c", 0.3835, 0.25, 0.5205], ["O", "4c", 0.4782, 0.25, 0.2834]], "relaxed_in": "r²SCAN", "starting_structure": "a calculated one from the Alexandria database"}, "ground_state": {"method": "r²SCAN", "program": "our DFT code", "energy_above_hull_meV_per_atom": 0, "magnetic_order": "none"}, "notes_on_the_results": {"notes": ["VASP then ran HSE06 on two of the defect's structures and on the perfect cell, with the atoms held. Those are the states that were stable in r²SCAN or might become so, and the hybrid hasn't tested any other charge. The valence-band top is the perfect cell's highest level, moved by r²SCAN's step from its k-point to the true top, and the gap of 5.2 eV is HSE06's by our DFT code.", "As the Fermi level rises through the gap, the defect's charge goes from +1 to 0. (+1/0) is shallow: no deeper state of its electron was found, and a hydrogen-like model with a calculated band mass of 0.86 free-electron masses binds it by roughly 0.035 eV. No negative state was found to be stable in the gap (but no starting structure put a second electron into the first one's distortion).", "Counting from the valence-band top, the study from r²SCAN's energies, in the same gap, has (+1/0) at 4.92 eV. That study's energy at a charge of 0 isn't plain r²SCAN's, whose self-interaction tends to spread a carrier. The trapped electron's energy is taken from its orbital, as calculated in the same structure without that carrier. Not all of that study's levels are settled.", "At a charge of +1, it has 8 O at 2.36 to 2.60 Å, where Sr had 8 O at 2.52 to 2.70 Å.", "The 4f electrons of Dy are held in the core, so any band edge, level or trapping that they would bring is left out. At a charge of −1 the extra electrons spread widely from each of the search's usual starting structures that settled in PBEsol, whose conduction band lies too low. So four distorted starting structures were relaxed again at a k-point where that band lies 0.66 eV higher. None gave a settled structure with those electrons localised in the gap. A DX centre isn't ruled out.", "A shallow level's depth isn't the hybrid's own, since the model takes its mass and permittivity from the study in r²SCAN. HSE06 often makes so wide a gap too narrow, by a few tenths of an eV or, in the widest, by over 2 eV, so levels may lie further from one edge or both than is given, and one just inside the true gap may be missed.", "The remaining notes are on the crystal's structure and ground state.", "Only estimates put some other structures of this formula higher, so one may still be lower. They rest partly on a stored DFT result in ABINIT's r²SCAN, shifted by a fit to the scale of our DFT code's r²SCAN, and partly on a structure that a learned potential relaxed, and DFT didn't."]}, "run_times": {"this_property": ["Our DFT code, r²SCAN single point (28 atoms, 24 k-points): 12 s on 4 vCPUs (AMD EPYC).", "Our DFT code, HSE06 single point with band energies (28 atoms, 24 k-points, bands at 1 k-point): 1.9 min on 16 vCPUs (AMD EPYC).", "Our DFT code, r²SCAN single point with band energies (28 atoms, 81 k-points, bands at 4 k-points): 7 s on 16 vCPUs (AMD EPYC).", "Our DFT code, r²SCAN DFPT Γ-point phonons, permittivity and Born charges with their ground state (28 atoms, 24 k-points, further k-points of its own for the field's response): 60 s on 16 vCPUs (AMD EPYC).", "pydefect, finite-size charge corrections, 16 runs: 2 to 3 s each on 4 vCPUs (AMD EPYC), summing to 40 s.", "Its runs, timed or not, include those on the perfect crystal, and the semilocal search for the defect's structures."]}}